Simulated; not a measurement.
{"formula": "NdCuS2", "space_group": "P2_1/c", "property": "doping limits", "method": {"name": "r²SCAN supercells of the charged native defects, at one k-point, corrected for their size, and set against HSE06's band edges", "program": "VASP 6.6.1, with our DFT code for the band edges and the permittivity, and pydefect 0.10.1 for the correction", "known_error": "Where two crystals' limits differed by 0.75 eV or more, the one with the lower value had reached the higher measured carrier density in 26 of 26 p-type pairs, mostly against three oxides, and 36 of 47 n-type ones, and in wide gaps the limits can be too hopeful by 0.7 eV or more."}, "notes": ["The limits are from vacancies of Nd, Cu and S; interstitial Nd, Cu and S; the antisites S on Nd, S on Cu, Nd on S, Nd on Cu, Cu on S and Cu on Nd. Net charges are in brackets, with any spin. With its electrons paired, each is taken at its usual charges, or, if it has none, at growing charges of both signs, up to one that is too great for it, and beyond 4 only as far as its ions' full charges lead. Unpaired electrons are tried where one of those states has a level for them. A listed state needn't be the defect's stable one anywhere in the gap, and at a high charge may include carriers that the host traps beside it. The supercell has 48 atoms, and its images lie 9.7 Å apart. There, at one mean-value k-point, away from Γ, VASP relaxed 88 defect structures with PBEsol, and then, with r²SCAN, each defect's best at each charge that it held. A relaxation stops, often at its first step in the second functional, once it is predicted to gain under 4 meV more in the first or 8 meV in the second, and that gain is counted. One that runs out of steps may have up to 50 meV left. The size correction (after Kumagai and Oba) uses a static permittivity of 16.0 to 19.3 by axis.", "A limit is the Fermi level at which the first of these native defects costs nothing, and says nothing of whether a dopant dissolves or is shallow.", "The remaining notes are on the crystal's structure and ground state.", "Nd is calculated as trivalent, with its 4f electrons held in the core, so their moment and levels are left out. Its PAW file is pslibrary's, regenerated with an added f projector that was set by agreement with VASP.", "r²SCAN puts Cu's and Ag's filled d levels too high, so such a compound's gap is typically 0.6 to 1.1 eV too narrow, and can close."], "caution": "The crystal's structure or ground state is in some doubt; see the notes after the results.", "structure": {"cell": {"a": 6.522, "b": 7.19, "c": 6.863, "beta": 97.74}, "sites": [["Nd", "4e", 0.191, 0.0514, 0.3013], ["Cu", "4e", 0.4232, 0.6594, 0.4465], ["S", "4e", 0.0861, 0.7256, 0.4983], ["S", "4e", 0.4128, 0.1154, 0.7239]], "relaxed_in": "r²SCAN", "starting_structure": "a measured one from the Crystallography Open Database"}, "values": {"host_band_gap_eV": 2.07, "p_type_limit_above_valence_band_eV": -0.15, "n_type_limit_below_conduction_band_eV": 0.91, "growth_for_these_limits": "the best for each doping"}, "ground_state": {"method": "r²SCAN", "program": "our DFT code", "energy_above_hull_meV_per_atom": 0, "magnetic_order_without_4f_moments": "none"}, "notes_on_the_results": {"notes": ["Aligned by the mean electrostatic potential, HSE06's valence-band top lies 0.58 eV below r²SCAN's, and its conduction-band bottom 0.10 eV above r²SCAN's, whose gap is 1.39 eV with the supercell's settings. The 4f electrons of Nd are held in the core, so any band edge, level or trapping that they would bring is left out. The chemical potentials are bounded by the crystal's competing phases, calculated in our DFT code with r²SCAN at 0 K. Any lower form of its own formula is ignored.", "p-type limit: −0.15 eV, counted from the valence-band top into the gap, and so inside the band. Only with the Fermi level there would interstitial Cu (+) cost nothing. By HSE06's edges that is too near the edge to tell whether p-type doping is hindered. This is in the growth that favours p-type doping most, with chemical potentials, counted from the elements at 0 K, of −5.65 eV for Nd, −0.35 eV for Cu and −0.22 eV for S, in equilibrium with solid CuS from the Materials Project and solid Nd₁₀S₁₉ from the Materials Project.", "In that growth, with the Fermi level at the valence-band top, the formation energies, in the order in which the donors would pin it, are 0.15 eV for interstitial Cu (+), 1.37 eV for Cu on S (3+), 1.33 eV for the S vacancy (2+), 2.48 eV for interstitial Nd (3+), 4.52 eV for Nd on S (5+), 1.99 eV for Nd on Cu (2+), 2.35 eV for Cu on S (2+, spin 1/2), 4.71 eV for Nd on S (4+, spin 1/2), 4.84 eV for Nd on S (3+), 3.99 eV for interstitial Nd (2+, spin 1/2), 2.52 eV for the S vacancy (+, spin 1/2), 2.81 eV for Cu on S (+), 6.10 eV for Nd on S (2+, spin 1/2), 3.29 eV for S on Nd (+), 3.63 eV for Nd on Cu (+, spin 1/2) and 7.52 eV for Nd on S (+). For a lower form of interstitial Nd (3+) and a lower form of Nd on S (5+) there is only a rough estimate from PBEsol, by which each would pin the Fermi level later. Interstitial Cu (+) has 3 S at 2.20 to 2.31 Å and 2 Cu at 2.50 to 2.68 Å, and one Cu atom has moved 1.2 Å away from it.", "n-type limit: 0.91 eV, counted from the conduction-band bottom into the gap. With the Fermi level there, the Cu vacancy (−) costs nothing. This is in the growth that favours n-type doping most, with chemical potentials, counted from the elements at 0 K, of −4.56 eV for Nd, 0.00 eV for Cu and −0.94 eV for S, in equilibrium with elemental Cu and solid Nd₂S₃ from the Materials Project.", "In that growth, with the Fermi level at the conduction-band bottom, the formation energies, in the order in which the acceptors would pin it, are −0.91 eV for the Cu vacancy (−), −0.72 eV for the Nd vacancy (3−), −0.15 eV for Cu on Nd (2−), 1.72 eV for S on Nd (4−, spin 1/2), 1.43 eV for S on Nd (3−), 1.01 eV for the Nd vacancy (2−, spin 1/2), 0.80 eV for Cu on Nd (−, spin 1/2), 1.65 eV for interstitial S (2−), 3.33 eV for Cu on S (3−), 2.42 eV for the S vacancy (2−), 2.99 eV for S on Nd (2−, spin 1/2), 2.24 eV for Cu on S (−), 2.26 eV for interstitial S (−, spin 1/2), 2.50 eV for the S vacancy (−, spin 1/2), 8.56 eV for Nd on S (3−), 2.86 eV for S on Nd (−), 7.71 eV for Nd on S (2−, spin 1/2) and 7.26 eV for Nd on S (−, spin 1). Where a defect costs more at a greater charge, by these energies it never takes that charge with the Fermi level in the gap. For S on Nd (5−) there is only a rough estimate from PBEsol, by which it would pin the Fermi level later. Around the Cu vacancy (−), its 4 nearest S (at first 2.32 to 2.49 Å away) move about 0.1 Å outwards, and its nearest Cu (at first 2.57 Å away) moves about 0.05 Å inwards.", "S on Nd (3+), S on Nd (2+), S on Cu (3+), S on Cu (+) and S on Cu (2+) are left out, since each doesn't hold that charge here, and takes electrons from the valence band or from distant atoms. Cu on S (2−) is left out, since it doesn't hold that charge here, and gives electrons to the conduction band or to distant atoms. Whether a defect holds a charge was tested only in PBEsol or r²SCAN, so a state that is left out might be held with the Fermi level between r²SCAN's band edge and HSE06's. The p-type limit lies beyond r²SCAN's own band edge, so such a state could pin the Fermi level sooner. A hole or an electron in a wide orbital that is made of a band's own states is taken to move with that band's edge from r²SCAN to HSE06. The formation energies above include that change, which is 1.16 eV for S on Nd (+), 0.58 eV for the Nd vacancy (2−, spin 1/2), 0.58 eV for S on Nd (2−, spin 1/2), 0.10 eV for Nd on S (−, spin 1), 0.20 eV for Nd on S (3−) and 0.20 eV for Cu on S (3−).", "The remaining notes are on the crystal's structure and ground state.", "Learned potentials relaxed some other structures of this formula and put them higher, and DFT didn't calculate them, so one may still be lower."]}, "run_times": {"this_property": ["Our DFT code, r²SCAN single point (16 atoms, 36 k-points): 8 s on 4 vCPUs (AMD EPYC 9R45).", "Our DFT code, HSE06 single point with band energies (16 atoms, 54 k-points, bands at 1 k-point): 3.1 min on 16 vCPUs (AMD EPYC).", "Our DFT code, r²SCAN single point with band energies (16 atoms, 60 k-points, bands at 4 k-points): 22 s on 4 vCPUs (AMD EPYC).", "Our DFT code, r²SCAN DFPT Γ-point phonons, permittivity and Born charges with their ground state (16 atoms, 90 k-points, 384-point k-mesh for the field's response in a reduced basis): 13 min on 16 vCPUs (AMD EPYC).", "pydefect, finite-size charge corrections, 127 runs: 2 to 4 s each on 4 vCPUs (AMD EPYC), summing to 6.0 min.", "Its runs, timed or not, include those on the perfect crystal, and any on an element, but not those behind its hull of competing phases."]}}